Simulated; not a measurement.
{"formula": "RbSr2Cr2F11", "space_group": "I4/mmm", "property": "magnetocrystalline anisotropy and orbital moments", "method": {"name": "r²SCAN with spin–orbit coupling, in the projected form, by second variation", "program": "dft", "known_error": "On insulators with first-row d³ or high-spin d⁵ ions in our tests, it missed the measured anisotropy by up to 0.35 meV per magnetic atom. On eight of those in the DFT code, second variation missed by up to 0.13 meV, which was half of that crystal's measured value, and gave the wrong sign for one with a tiny anisotropy. r²SCAN has no unique form for spins that can tilt. On 60 random magnets with small cells, in the DFT code but with older PAW data and coarser k-meshes, the spin–orbit part in its multicollinear form, which we trust less, differed from the projected form's by a median of 21%, and had the other sign for 6. In the projected form, second variation came within 10% of self-consistent runs for 56 of the 58 of those that had both."}, "notes": ["These values belong to the calculated collinear order, which may well not be the real one, and another order would have others.", "Spin–orbit coupling is added to the collinear state by second variation. In r²SCAN the spin moments within atomic spheres are Cr ±2.35 μB. This calculation leaves out the U, so its moments and gap differ from the ground state's. Without spin–orbit coupling, and on a rough k-mesh, the gap is about 3.7 eV.", "The anisotropy is for 0 K, and includes the dipolar energy. We haven't tested the orbital moments against measurements.", "The remaining notes are on the crystal's structure and ground state.", "In our tests on five chlorides and bromides, the gap in r²SCAN with a U was up to 1.5 eV too narrow. We have tested no fluoride, whose gap may be several eV too narrow.", "r²SCAN+U can choose the wrong magnetic order, or give one to a crystal that really has none."], "caution": "Some of these results are doubtful; see the notes after them.", "values": {"anisotropy_constant_MJ_per_m3": -0.031, "anisotropy_energy_meV_per_magnetic_atom": -0.024, "easy_plane_at_right_angles_to": "c", "direction_is_clear_of_the_known_error": false, "orbital_moments_μB": {"spins along c": {"Cr": -0.023}, "spins along a": {"Cr": -0.024}}}, "structure": {"cell": {"a": 5.726, "c": 14.971}, "sites": [["Rb", "2a", 0, 0, 0], ["Sr", "4d", 0, 0.5, 0.25], ["Cr", "4e", 0, 0, 0.3727], ["F", "2b", 0, 0, 0.5], ["F", "4e", 0, 0, 0.2472], ["F", "16m", 0.2343, 0.2343, 0.3624]], "relaxed_in": "r²SCAN+U (U = 1 eV on Cr)", "starting_structure": "a calculated one, made by putting other elements into a structure from the Materials Project or the Crystallography Open Database and relaxing it with the learned potential PET-OMat"}, "ground_state": {"method": "r²SCAN+U", "program": "dft", "energy_above_hull_meV_per_atom": 4, "magnetic_order": "antiferromagnetic"}, "notes_on_the_results": {"notes": ["In the calculated order, spins are opposed in all of the Cr–Cr pairs at 3.81 Å and in all at 5.47 Å. The real crystal's pattern can be another.", "The spins come out lying in the plane at right angles to c. Along c they cost 0.0237 meV per magnetic atom more, so K = −0.0309 MJ/m³. K is less than semilocal functionals usually miss by in an insulator, so which direction is easier isn't settled.", "In meV per magnetic atom, the energy along a less that along c is made of −0.0037 from spin–orbit coupling in second variation and −0.0200 from the dipolar fields between the atoms (without a sample's shape). Half the change in each element's spin–orbit energy is Rb −0.0002, Sr −0.0003, Cr −0.0039, F +0.0005. That splits what two elements cause together equally between them, and would add up to the first part if second order were exact.", "Orbital moments are means over a site's atoms, projected on orthogonalised (Löwdin) atomic orbitals, in second variation, and positive where parallel to the atom's spin.", "The dipolar part is summed over the spin density of the run without spin–orbit coupling. It leaves out each atom's field on itself, taking an atom to be all the points that lie nearest to it. With touching spheres as the atoms, it would be −0.0208 meV per magnetic atom, in place of −0.0200.", "In its projected form, r²SCAN sees the spin density only along the direction that is being tested, so a tilt of the spins away from that direction has no exchange field.", "The finest k-mesh has 256 points, with a smearing of 0.05 eV. The directions are compared by their free energies at that smearing. The PAW data and the cutoff, of 627 eV, are the defaults of the DFT code."]}, "run_times": {"this_property": ["r²SCAN single point (16 atoms, 32 k-points, spin-polarised): 30 s on 4 vCPUs (Intel Xeon).", "NumPy and SciPy, dipolar sum over the spin density: 19 s on 4 vCPUs (Intel Xeon).", "r²SCAN single point with force-theorem magnetic anisotropy, continued from the converged state, 2 runs (16 atoms, 32 k-points, spin-polarised): 76 s and 3.1 min (256-point k-mesh for the non-self-consistent bands) on 4 vCPUs (Intel Xeon).", "Together these used 21 vCPU-minutes."]}}